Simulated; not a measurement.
{"formula": "BeZnGe2As4", "space_group": "I-4", "property": "point defect", "of": {"defect": "As vacancy"}, "method": {"name": "DD-RSH-CAM supercell at one k-point, with the atoms held where r²SCAN left them after a search in PBEsol, and corrected for its size", "program": "VASP 6.6.1, with our DFT code for the band gap and the permittivities, and pydefect 0.10.1 for the correction", "known_error": "Seven anion vacancies' levels were 0.2 eV from measured ones on average."}, "notes": ["Charges from +3 to −3 were calculated, in a supercell of 48 atoms whose images lie 10.3 Å apart. There, at one mean-value k-point, away from Γ, VASP relaxed 20 defect structures with PBEsol, and then, with r²SCAN, the best at each charge that the defect held. A relaxation stops, often at its first step in the second functional, once it is predicted to gain under 4 meV more in the first or 8 meV in the second, and that gain is counted. One that runs out of steps may have up to 50 meV left. The size correction (after Kumagai and Oba) uses a static permittivity of 13.4 to 13.7 by axis."], "caution": "Some of these results are doubtful; see the notes after them.", "values": {"host_band_gap_eV": 1.34, "stable_charges": [1, 0, -1], "transition_levels": [{"charges": "+1/0", "above_valence_band_eV": 0.27, "below_conduction_band_eV": 1.07}, {"charges": "0/-1", "above_valence_band_eV": 0.57, "below_conduction_band_eV": 0.77}]}, "structure": {"cell": {"a": 5.53, "c": 11.049}, "sites": [["Be", "2a", 0, 0, 0], ["Zn", "2c", 0, 0.5, 0.25], ["Ge", "2b", 0, 0, 0.5], ["Ge", "2d", 0, 0.5, 0.75], ["As", "8g", 0.2363, 0.2369, 0.12]], "relaxed_in": "r²SCAN", "starting_structure": "a calculated one from the Open Quantum Materials Database"}, "ground_state": {"method": "r²SCAN", "program": "our DFT code", "energy_above_hull_meV_per_atom": 9, "magnetic_order": "none"}, "notes_on_the_results": {"notes": ["VASP then ran DD-RSH-CAM on five of the defect's structures and on the perfect cell, with the atoms held. Those are the states that were stable in r²SCAN or might become so, and the hybrid hasn't tested any other charge. The valence-band top is the perfect cell's highest level, moved by r²SCAN's step from its k-point to the true top, and the gap of 1.3 eV is DD-RSH-CAM's by our DFT code. DD-RSH-CAM's share of exact exchange falls from 100% at short range to 8% at long range, which is the inverse of the crystal's electronic permittivity, and is half way between at 0.4 Å.", "As the Fermi level rises through the gap, the defect's charge goes from +1 to 0, then −1. (+1/0) lies 0.27 eV above the valence-band top and 1.07 eV below the conduction-band bottom. (0/−1) lies 0.57 eV above the valence-band top and 0.77 eV below the conduction-band bottom.", "Counting from the valence-band top, the study from r²SCAN's energies, in HSE06's gap of 1.3 eV, has (+1/0) at 0.18 eV; (0/−1) at 0.50 eV. That puts (+1/0) 1.12 eV and (0/−1) 0.80 eV below HSE06's conduction-band bottom. Not all of that study's levels are settled.", "At a charge of +1, its nearest Be (at first 2.28 Å away) moves about 0.45 Å outwards, its nearest Zn (at first 2.43 Å away) moves about 0.3 Å outwards, and its 2 nearest Ge (at first 2.44 Å away) move about 0.25 Å inwards. At a charge of 0, with one unpaired electron and 59% of the atoms' spin on two Ge and two As, its nearest Be (at first 2.28 Å away) moves about 0.45 Å outwards, its nearest Zn (at first 2.43 Å away) moves about 0.2 Å outwards, and its 2 nearest Ge (at first 2.44 Å away) move about 0.3 Å inwards. At a charge of −1, its nearest Be (at first 2.28 Å away) moves about 0.45 Å outwards, its nearest Zn (at first 2.43 Å away) moves about 0.05 Å outwards, and its 2 nearest Ge (at first 2.44 Å away) move about 0.4 Å inwards.", "The remaining notes are on the crystal's structure and ground state.", "At its size, the gap in r²SCAN is typically 20 to 40% too narrow, by our tests, and can be under half the real one."]}, "run_times": {"this_property": ["Our DFT code, r²SCAN DFPT permittivity and Born charges with their ground state (8 atoms, 128 k-points, 432-point k-mesh for the density and further k-points of its own for the field's response): 1.9 min on 16 vCPUs (AMD EPYC).", "Our DFT code, RPA@r²SCAN dielectric matrix at one q-point with its ground state (8 atoms, 4 k-points, 705 empty bands, 150 eV screening cutoff): 12 s on 16 vCPUs (AMD EPYC).", "Our DFT code, DD-RSH-CAM single point (8 atoms, 5×5×5 k-mesh): 61 s on 16 vCPUs (AMD EPYC).", "Our DFT code, DD-RSH-CAM's screened stand-in single point with band energies (8 atoms, 5×5×5 k-mesh, bands at 3 k-points): 1.7 min on 16 vCPUs (AMD EPYC).", "Our DFT code, r²SCAN single point (8 atoms, 4×4×4 k-mesh): 8 s on 4 vCPUs (AMD EPYC).", "Our DFT code, HSE06 single point with band energies (8 atoms, 5×5×5 k-mesh, bands at 3 k-points): 98 s on 16 vCPUs (AMD EPYC).", "Our DFT code, r²SCAN single point with band energies (8 atoms, 128 k-points, bands at 4 k-points): 11 s on 4 vCPUs (AMD EPYC).", "Our DFT code, r²SCAN DFPT Γ-point phonons, permittivity and Born charges with their ground state (8 atoms, 128 k-points, 432-point k-mesh for the density and further k-points of its own for the field's response): 2.1 min on 16 vCPUs (AMD EPYC).", "pydefect, finite-size charge corrections, 25 runs: 2 to 3 s each on 4 vCPUs, summing to 62 s.", "Its runs, timed or not, include those on the perfect crystal, and the semilocal search for the defect's structures."]}}